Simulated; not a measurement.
{"formula": "Rb2Cd2Si2O7", "space_group": "P-31m", "property": "refractive index and optical absorption", "method": {"name": "r²SCAN by independent particles, moved to HSE06's gap, without excitons, local fields, phonons or spin–orbit coupling", "program": "dft", "known_error": "In our tests on 54 crystals with direct gaps over 1.2 eV, it missed the refractive index measured below the gap by 3% on average, while Abbe numbers were about a quarter too high, and absorption near the edge was often only half the measured."}, "notes": ["The remaining notes are on the crystal's structure and ground state.", "The gap in r²SCAN is typically 20 to 30% too narrow, by our tests."], "values": {"refractive_index_at_long_wavelengths": 1.76, "electronic_permittivity": 3.1, "refractive_index_at_589_nm": 1.78, "refractive_index_at_589_nm_by_polarisation": {"across c": 1.79, "along c": 1.77}, "birefringence_at_long_wavelengths": 0.011, "birefringence_at_589_nm": 0.01, "abbe_number": 52, "onset_of_direct_absorption_at_1_per_μm_eV": 5.22, "onset_above_band_gap_eV": 0.97, "onset_of_direct_absorption_at_10_per_μm_eV": 6.02, "direct_absorption_at_589_nm_per_μm": 0, "efficiency_of_an_ideal_solar_cell_0.5_μm_thick_by_direct_absorption_percent": 0.0}, "structure": {"cell": {"a": 5.421, "c": 6.894}, "sites": [["Rb", "2c", "1/3", "2/3", 0], ["Cd", "2d", "1/3", "2/3", 0.5], ["Si", "2e", 0, 0, 0.2469], ["O", "1a", 0, 0, 0], ["O", "6k", 0.2911, 0, 0.3071]], "relaxed_in": "r²SCAN", "starting_structure": "a calculated one, made by putting other elements into a structure from the Materials Project or the Crystallography Open Database and relaxing it with the learned potential PET-OMat"}, "ground_state": {"method": "r²SCAN", "program": "dft", "energy_above_hull_meV_per_atom": 21, "magnetic_order": "none"}, "notes_on_the_results": {"notes": ["Every transition is moved up by 1.08 eV, which makes the least direct gap 4.69 eV, as in HSE06. The band gap in HSE06 is 4.25 eV, and without phonons nothing is absorbed between the two.", "The transition across r²SCAN's least direct gap, at Γ, is weak: its Kane energy 2|p|²/m is 0.22 eV, as a mean over polarisations (0.33 across c and 0.00 along c). That is summed over the 2 transitions within about 0.03 eV of the lowest. The first transition at that point whose mean Kane energy is 1 eV or more lies 0.55 eV higher.", "Direct absorption that is under 1 per μm, but can still matter in a thick piece, begins at the least direct gap of 4.69 eV.", "Some polarisation reaches 1 per μm at 5.20 eV, and at 5.33 eV all of them do, a spread of 0.13 eV. By axis, it is first reached at 5.33 eV across c and 5.20 eV along c.", "Up to 12 eV, the mean ε₂, smoothed by 0.1 eV, has peaks of 1.6 at 7.3 eV and 3.2 at 11.7 eV.", "The onsets share the error of HSE06's gap. In our tests on crystals other than halides to which it gave 4 to 6 eV, HSE06 missed 14 measured band gaps by 0.4 eV on average, nearly always too narrow, and 28 edges of absorption by as much, either way."]}, "run_times": {"this_property": ["HSE06 single point with band energies (13 atoms, 48 k-points, bands at 2 k-points): 20 s on 16 vCPUs (Intel Xeon).", "r²SCAN single point with independent-particle optics (13 atoms, 100 k-points, 93 bands, k·p interpolation between the k-points): 56 s on 4 vCPUs (Intel Xeon).", "r²SCAN single point with independent-particle optics (13 atoms, 100 k-points, 1 k-point for the optics, 23 empty bands): 20 s on 4 vCPUs (Intel Xeon).", "Together these used 10 vCPU-minutes."]}}